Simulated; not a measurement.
{"formula": "NaAsTe2", "space_group": "C2", "property": "band gap", "method": {"name": "HSE06, without phonons or spin–orbit coupling, but for the values that name the coupling", "program": "dft", "known_error": "In our tests on 27 semiconductors to which it gave under 1 eV, HSE06 missed the measured gap by 0.2 eV on average."}, "notes": ["HSE06's band edges were sought on its k-mesh, at points where the ground state's bands lie at or near their edges, and where its own levels pointed to a narrower gap. So a place that symmetry doesn't fix is usually taken from those bands, and is only rough.", "The change that spin–orbit coupling makes to the gap is from HSE06 made self-consistent with it.", "In our tests on 16 gaps under 4 eV, HSE06 with the coupling was 0.2 eV narrower than measured on average, and it can be 1 eV narrower in an ionic crystal.", "Coordinates of k are in the reciprocal axes of the conventional cell."], "values": {"band_gap_eV": 0.98, "gap_type": "indirect", "valence_top_at": "near k = (0.36, 0, 0.05)", "conduction_bottom_at": "near k = (1, 0.43, −0.5)", "least_direct_gap_eV": 1.27, "least_direct_gap_at": "zone-boundary point k = (0.5, 0.5, −0.5)", "band_gap_with_spin_orbit_eV": 0.82, "least_direct_gap_with_spin_orbit_eV": 1.16}, "structure": {"cell": {"a": 13.513, "b": 6.054, "c": 6.326, "beta": 111.69}, "sites": [["Na", "4c", 0.1381, 0, 0.3878], ["As", "4c", 0.1415, 0.4816, 0.9542], ["Te", "4c", 0.1053, 0.5, 0.3316], ["Te", "4c", 0.1377, 0.044, 0.8856]], "relaxed_in": "r²SCAN+rVV10", "starting_structure": "a calculated one from the Alexandria database"}, "ground_state": {"method": "r²SCAN+rVV10", "program": "dft", "energy_above_hull_meV_per_atom": 26, "band_gap_eV": 0.66, "band_gap_with_spin_orbit_eV": 0.52, "magnetic_order": "none"}, "run_times": {"this_property": ["HSE06 single point with band energies, 2 runs (8 atoms): 22 s (16 k-points, bands at 3 k-points) and 40 s (60 k-points, bands at 7 k-points) on 16 vCPUs (AMD EPYC).", "HSE06+SOC single point with band energies (8 atoms, 16 k-points, bands at 3 k-points): 2.3 min on 16 vCPUs (AMD EPYC).", "Together these used 53 vCPU-minutes."]}}